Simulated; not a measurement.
{"formula": "Cr2Al", "space_group": "P-3m1", "property": "magnetic ground state among collinear orders", "method": {"name": "r²SCAN", "program": "dft", "known_error": "On metals of V to Ni other than oxides and halides in our tests, it told rightly whether a magnet has a net moment or is an antiferromagnet in 82 of 96, made strong magnets' net moments 14% too large on average, and gave moments to 13 of 22 that have no magnetic order. Its competing phases and elements may have used any of our builds. Put on one zero, their energies agreed within 0.13 meV per atom in nine of ten, but about one magnetic run in fifty ended in another state."}, "notes": ["The moments are spins alone, and a site's is that within a sphere whose radius is about 0.4 of its atom's shortest bond.", "r²SCAN puts the magnetic metals Cr, Fe and Co too low in energy beside many of their compounds, so one that has been made can seem unstable, most of all where that element is among its competing phases.", "Plain r²SCAN's moments in the antiferromagnetic metals that we tested were about right where the measured ones are large, but 1 to 2 μB too high where those are about 2 μB or less. Plain r²SCAN also gives moments, small or large, to many metals that have no magnetic order.", "r²SCAN's large moments on Cr made several metals' volumes over 5% too large in our tests."], "caution": "Some of these results are doubtful; see the notes after them.", "values": {"magnetic_order": "antiferromagnetic", "kind_of_order_is_decided_in_this_method": true, "net_moment_μB_per_formula_unit": 0.0, "site_moments_μB": {"Cr": [2.52, -2.52]}, "list_of_orders": [{"order": "the ground state's order (spins opposed in all of the Cr–Cr pairs at 2.53 Å and all at 2.61 Å)", "energy_meV_per_magnetic_atom": -437}, {"order": "spins opposed in 2/3 of the Cr–Cr pairs at 2.53 Å and all at 2.61 Å", "energy_meV_per_magnetic_atom": -89}, {"order": "spins opposed in all of the Cr–Cr pairs at 2.53 Å and none at 2.61 Å", "energy_meV_per_magnetic_atom": -79}, {"order": "no moments", "energy_meV_per_magnetic_atom": 0}]}, "structure": {"cell": {"a": 4.226, "c": 2.61}, "sites": [["Cr", "2d", "1/3", "2/3", 0.3706], ["Al", "1a", 0, 0, 0]], "relaxed_in": "r²SCAN", "starting_structure": "a calculated one from the Alexandria database"}, "ground_state": {"method": "r²SCAN", "program": "dft", "energy_above_hull_meV_per_atom": 8}, "notes_on_the_results": {"notes": ["By their coarse meshes of k-points, the list's energies can be several meV off.", "Spins are opposed in all of the Cr–Cr pairs at 2.53 Å and in all at 2.61 Å.", "This is the lowest state found from 22 collinear starts. The list's distances and energies, per Cr, are from rougher runs with fewer k-points, on one structure close to the final one. With the two compared states relaxed and with the full k-points, this state lies 303 meV per Cr below the state without moments."]}}